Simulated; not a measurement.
{"formula": "Mg4Sb2O9", "space_group": "P-3c1", "property": "point defect", "of": {"defect": "O vacancy", "site": ["O", "6f", 0.2864, 0, 0.25]}, "method": {"name": "DD-RSH-CAM supercell at one k-point, with the atoms held where r²SCAN left them after a search in PBEsol, and corrected for its size", "program": "Our DFT code for the hybrid's energies, with VASP 6.6.1 for the search and the defect's orbitals, our DFT code for the band gap and the permittivities, and pydefect 0.10.1 for the correction", "known_error": "Seven anion vacancies' levels were 0.2 eV from measured ones on average. Those checks against measurement, and any on this hybrid's levels in the notes, took its energies from VASP, and weren't repeated with our DFT code's, which are used here."}, "notes": ["Charges from +2 to −2 were calculated, in a supercell of 120 atoms whose images lie 10.3 Å apart. There, at one mean-value k-point, away from Γ, VASP relaxed eleven defect structures with PBEsol, and then, with r²SCAN, the best at each charge that the defect held. A relaxation stops, often at its first step in the second functional, once it is predicted to gain under 4 meV more in the first or 8 meV in the second, and that gain is counted. One that runs out of steps may have up to 50 meV left. The size correction (after Kumagai and Oba) uses a static permittivity of 8.3 to 11.1 by axis. Of two sites it is on the one that is lowest at a charge of +2, by 0.15 eV in PBEsol. Its other charges were started only there, and on another site its levels may differ.", "In our tests on nine oxides of Zn, Cd or main-group metals, DD-RSH-CAM's gap was always wider than the measured one, by 0.7 eV on average. So this gap may be too wide, and levels may lie nearer one edge or both than is given.", "The remaining notes are on the crystal's structure and ground state.", "The gap in r²SCAN is typically 20 to 30% too narrow, by our tests."], "caution": "Some of these results are doubtful; see the notes after them.", "structure": {"cell": {"a": 5.169, "c": 13.962}, "sites": [["Mg", "4d", "1/3", "2/3", 0.0175], ["Mg", "4d", "1/3", "2/3", 0.3131], ["Sb", "4c", 0, 0, 0.1441], ["O", "6f", 0.2864, 0, 0.25], ["O", "12g", 0.0288, 0.3525, 0.9144]], "relaxed_in": "r²SCAN", "starting_structure": "a calculated one from the Alexandria database"}, "values": {"host_band_gap_eV": 6.66, "stable_charges": [2, 1, 0, -1, -2], "transition_levels": [{"charges": "+2/+1", "above_valence_band_eV": 4.2, "below_conduction_band_eV": 2.45}, {"charges": "+1/0", "above_valence_band_eV": 4.45, "below_conduction_band_eV": 2.21}, {"charges": "0/-1", "above_valence_band_eV": 6.1, "below_conduction_band_eV": 0.56}, {"charges": "-1/-2", "above_valence_band_eV": 6.49, "below_conduction_band_eV": 0.17}]}, "ground_state": {"method": "r²SCAN", "program": "our DFT code", "energy_above_hull_meV_per_atom": 0, "magnetic_order": "none"}, "notes_on_the_results": {"notes": ["VASP then ran DD-RSH-CAM on five of the defect's structures and on the perfect cell, with the atoms held. Those are the states that were stable in r²SCAN or might become so, and the hybrid hasn't tested any other charge. The valence-band top is the perfect cell's highest level, moved by r²SCAN's step from its k-point to the true top, and the gap of 6.7 eV is DD-RSH-CAM's by our DFT code. These values leave out spin–orbit coupling, which hardly changes the ground state's gap. DD-RSH-CAM's share of exact exchange falls from 100% at short range to 30% at long range, which is the inverse of the crystal's electronic permittivity, and is half way between at 0.3 Å. Our DFT code then ran each of VASP's DD-RSH-CAM supercells again, with its own PAW files, starting from VASP's spins, and sought no other spin. The hybrid's energies and forces, the potentials for its size corrections and the perfect cell's levels are all our DFT code's. VASP's runs give only the shapes and heights of the defect's orbitals, which decide whether a state counts, and the atoms' shares of the spin.", "As the Fermi level rises through the gap, the defect's charge goes from +2 to +1, then 0, then −1, then −2. (+2/+1) lies 4.20 eV above the valence-band top and 2.45 eV below the conduction-band bottom. (+1/0) lies 4.45 eV above the valence-band top and 2.21 eV below the conduction-band bottom. (0/−1) lies 6.10 eV above the valence-band top and 0.56 eV below the conduction-band bottom. (−1/−2) lies 6.49 eV above the valence-band top and 0.17 eV below the conduction-band bottom.", "Counting from the valence-band top, the study from r²SCAN's energies, in HSE06's gap of 4.8 eV, has (+2/+1) at 2.76 eV; (+1/0) at 3.09 eV; (0/−1) at 4.72 eV. That puts (+2/+1) 2.07 eV, (+1/0) 1.73 eV and (0/−1) 0.10 eV below HSE06's conduction-band bottom.", "At a charge of +2, its 2 nearest Mg (at first 2.05 Å away) move about 0.25 Å outwards, and its 2 nearest Sb (at first 2.09 Å away) move about 0.2 Å outwards. At a charge of +1, with one unpaired electron and 90% of the atoms' spin on six O and two Sb, its 2 nearest Mg (at first 2.05 Å away) move about 0.15 Å outwards, and its 2 nearest Sb (at first 2.09 Å away) move about 0.05 Å outwards. At a charge of 0, its 2 nearest Mg (at first 2.05 Å away) move about 0.1 Å outwards, and its 2 nearest Sb (at first 2.09 Å away) move about 0.05 Å inwards. At a charge of −1, with one unpaired electron and 96% of the atoms' spin on two Sb and six O, its 2 nearest Mg (at first 2.05 Å away) move about 0.1 Å outwards, and its 2 nearest Sb (at first 2.09 Å away) move about 0.1 Å inwards. At a charge of −2, its 2 nearest Mg (at first 2.05 Å away) move about 0.1 Å outwards, and its 2 nearest Sb (at first 2.09 Å away) move about 0.1 Å inwards.", "At a charge of −1, DD-RSH-CAM leaves a force of 1.1 eV/Å, net of any in the perfect cell, on an atom, so that state might gain up to some tenths of an eV by relaxing.", "That near the conduction-band bottom, and at so high a charge, (−1/−2) may not lie in the gap at all, given the error of the correction for the cell's size."]}, "run_times": {"this_property": ["Our DFT code, r²SCAN DFPT permittivity and Born charges with their ground state (30 atoms, 36 k-points, further k-points of its own for the field's response): 43 s on 16 vCPUs (AMD EPYC).", "Our DFT code, RPA@r²SCAN dielectric matrix at one q-point with its ground state (30 atoms, 4 k-points, 1,348 empty bands, 150 eV screening cutoff): 46 s on 16 vCPUs (Intel Xeon).", "Our DFT code, DD-RSH-CAM single point (30 atoms, 36 k-points): 73 s on 16 vCPUs (Intel Xeon).", "Our DFT code, HSE06 single point (30 atoms, 36 k-points): 46 s on 16 vCPUs (AMD EPYC).", "Our DFT code, r²SCAN single point with band energies (30 atoms, 72 k-points, bands at 4 k-points): 16 s on 4 vCPUs (AMD EPYC).", "Our DFT code, r²SCAN DFPT Γ-point phonons, permittivity and Born charges with their ground state (30 atoms, 36 k-points, further k-points of its own for the field's response): 64 s on 16 vCPUs (AMD EPYC).", "pydefect, finite-size charge corrections, 21 runs: 2 to 4 s each on 4 vCPUs, summing to 64 s.", "Our DFT code, DD-RSH-CAM single point of a supercell, 6 runs (1 k-point): from 7.0 min (119 atoms) to 44 min (119 atoms, spin-polarised) on 4 vCPUs (Intel Xeon), summing to 2.0 h.", "Its runs, timed or not, include those on the perfect crystal, and the semilocal search for the defect's structures."]}}